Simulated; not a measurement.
{"formula": "Rh12Si5", "space_group": "I4/m", "property": "plasma frequency and Fermi velocity", "method": {"name": "r²SCAN", "program": "The DFT code and BoltzTraP2 26.3.1", "known_error": "In our tests on 28 metals, its plasma frequencies missed the measured ones by 13% in the median and were mostly too high, most of all in the magnets Fe and FeSn, at 1.7 and 2.6 times the measured."}, "notes": ["BoltzTraP2 interpolated the bands from 914 irreducible k-points. The sums over the Fermi surface are at 300 K, without spin–orbit coupling. The plasma frequency is Drude's, unscreened. All electrons are taken to have one mean free path λ, which isn't calculated. Correlations that make electrons heavier are left out."], "values": {"plasma_frequency_eV": 2.8, "rms_fermi_velocity_1e5_m_per_s": 2.21, "resistivity_times_mean_free_path_1e-16_ohm_m2": 15.7, "lowest_plasma_frequency_eV": 2.11, "highest_plasma_frequency_eV": 3.83, "resistivity_times_mean_free_path_along_best_axis_1e-16_ohm_m2": 9.32, "resistivity_times_mean_free_path_along_worst_axis_1e-16_ohm_m2": 24.0}, "structure": {"cell": {"a": 9.185, "c": 5.457}, "sites": [["Rh", "8h", 0.0655, 0.3655, 0], ["Rh", "16i", 0.1141, 0.8178, 0.2504], ["Si", "2a", 0, 0, 0], ["Si", "8h", 0.1928, 0.5942, 0]], "relaxed_in": "r²SCAN", "starting_structure": "a calculated one from the Open Quantum Materials Database"}, "ground_state": {"method": "r²SCAN", "program": "dft", "energy_above_hull_meV_per_atom": 59, "magnetic_order": "none"}, "notes_on_the_results": {"notes": ["The plasma frequency is 2.11 eV in the ab plane and 3.83 along c, with a root mean square of 2.80. On their own k-mesh, these sums have 0.83 states per eV and atom at the Fermi level.", "The resistivity times λ is 24.0 × 10⁻¹⁶ Ω m² in the ab plane and 9.32 along c, with a harmonic mean of 15.7."]}, "run_times": {"this_property": ["r²SCAN single point with band energies, 8 runs (17 atoms, 180 k-points): from 8 s (bands at 50 k-points) to 49 s (bands at 320 k-points) on 16 vCPUs, summing to 4.0 min.", "BoltzTraP2, band interpolation and Boltzmann transport, 4 runs (17 atoms, 12 bands): from 4 s (50 irreducible k-points) to 7 s (914 irreducible k-points) on 4 vCPUs (AMD EPYC), summing to 20 s.", "Together these used 65 vCPU-minutes."]}}